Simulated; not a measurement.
{"formula": "MnCoRuGa", "space_group": "F-43m", "property": "magnetocrystalline anisotropy and orbital moments", "method": {"name": "r²SCAN with spin–orbit coupling, in the projected form, by second variation, summed by tetrahedra", "program": "dft", "known_error": "On 20 ferromagnetic metals in our tests, given their measured structures and orders, it had the measured easy direction for 16 and the anisotropy constant within a factor of two for 10, but another order can reverse its sign. r²SCAN has no unique form for spins that can tilt. On 60 random magnets with small cells, in the DFT code but with smearing, older PAW data and coarser k-meshes, the spin–orbit part in its multicollinear form, which we trust less, differed from the projected form's by a median of 21%, and had the other sign for 6. In the projected form, second variation came within 10% of self-consistent runs for 56 of the 58 of those that had both."}, "notes": ["The anisotropy is for 0 K, and includes the dipolar energy. We haven't tested the orbital moments against measurements.", "The remaining notes are on the crystal's structure and ground state.", "r²SCAN puts the magnetic metals Cr, Fe and Co too low in energy beside many of their compounds, so one that has been made can seem unstable, most of all where that element is among its competing phases.", "r²SCAN can give a metal moments that are too large, or that the real one lacks, and can choose the wrong order."], "caution": "The crystal's structure or ground state is in some doubt; see the notes after the results.", "values": {"anisotropy_constant_MJ_per_m3": 1.33, "anisotropy_energy_meV_per_magnetic_atom": 0.21, "easy_axis": "[1 −1 1]", "direction_is_clear_of_the_k_point_error": true, "orbital_moments_μB": {"spins along [1 −1 1]": {"Mn": 0.022, "Co": 0.039, "Ga": -0.002}, "spins along [110]": {"Mn": 0.023, "Co": 0.043, "Ga": -0.001}}}, "structure": {"cell": {"a": 5.878}, "sites": [["Mn", "4a", 0, 0, 0], ["Co", "4c", 0.25, 0.25, 0.25], ["Ru", "4d", 0.75, 0.75, 0.75], ["Ga", "4b", 0.5, 0.5, 0.5]], "relaxed_in": "r²SCAN", "starting_structure": "a calculated one from the Open Quantum Materials Database"}, "ground_state": {"method": "r²SCAN", "program": "dft", "energy_above_hull_meV_per_atom": 23, "magnetic_order": "antiferromagnetic"}, "notes_on_the_results": {"notes": ["In the calculated order, spins are opposed in 1/4 of the Co–Mn pairs at 2.55 Å. The real crystal's pattern can be another.", "Spin–orbit coupling is added to the collinear state by second variation. In r²SCAN the spin moments within atomic spheres are Mn ±3.30, Co ±1.31, Ga ±0.03 μB. The magnetic atoms are taken to be those of Mn and Co.", "The easy axis is [1 −1 1]. Spins at right angles to it, along [110], cost 0.210 meV per magnetic atom more, so K = 1.33 MJ/m³, to within about 0.07 from the k-points and how they are summed. The order has less symmetry than the crystal, and this is for the domain whose spins are reversed by the shortest step along [101] and kept by that along [011].", "In meV per magnetic atom, the energy along [110] less that along [1 −1 1] is made of +0.301 from spin–orbit coupling in second variation with smearing, −0.011 from removing the smearing and −0.080 from the dipolar fields between the atoms (without a sample's shape). Half the change in each element's spin–orbit energy is Mn +0.007, Co +0.119, Ru +0.162, Ga +0.007. That splits what two elements cause together equally between them, and would add up to the first part if second order were exact.", "Orbital moments are means over a site's atoms, projected on orthogonalised (Löwdin) atomic orbitals, in second variation, and positive where parallel to the atom's spin.", "The dipolar part is summed over the spin density of the run without spin–orbit coupling. It leaves out each atom's field on itself, taking an atom to be all the points that lie nearest to it. With touching spheres as the atoms, it would be −0.079 meV per magnetic atom, in place of −0.080.", "In its projected form, r²SCAN sees the spin density only along the direction that is being tested, so a tilt of the spins away from that direction has no exchange field.", "The finest k-mesh has 3,136 points. The directions' energies are summed on it by tetrahedra, which have no smearing but converge more slowly with the k-mesh. The density, the spin and orbital moments and the elements' shares have a Gaussian smearing of 0.1 eV. The PAW data and the cutoff, of 561 eV, are the defaults of the DFT code.", "The remaining notes are on the crystal's structure and ground state.", "In its magnetic order, a distortion strains the crystal by up to 1.0% and shifts atoms by up to 0.04 Å, which is averaged out in the structure that is given."]}, "run_times": {"this_property": ["r²SCAN single point (8 atoms, 392 k-points, spin-polarised): 17 s on 4 vCPUs (Intel Xeon).", "NumPy and SciPy, dipolar sum over the spin density: 3 s on 4 vCPUs (Intel Xeon).", "r²SCAN single point with force-theorem magnetic anisotropy, continued from the converged state, 2 runs (8 atoms, 392 k-points, spin-polarised): 56 s and 3.9 min (3,136-point k-mesh for the non-self-consistent bands) on 4 vCPUs (Intel Xeon).", "Together these used 21 vCPU-minutes."]}}